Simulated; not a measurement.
{"formula": "YAl3", "space_group": "P6_3/mmc", "property": "orbital make-up of the electronic states", "method": {"name": "r²SCAN, with Löwdin's projections of the states", "program": "our DFT code", "known_error": "In our tests on 61 crystals, our DFT code and VASP agreed within 0.05 eV on a centre and 1 point on a share nine times in ten, but another choice of orbitals often changes a share by 10 to 60% of itself, and typically moves a centre by 0.1 eV, or by 0.3 for an early metal's d and 0.7 for a metal's p."}, "notes": ["Our DFT code projects the states on free atoms' orbitals, made orthogonal by Löwdin's method, and our own script averages over energy, so counts and shares are approximate.", "A shell's centre is the mean energy of the middle 80% of its filled states, over all its element's atoms, and its marks are the means around their 10% and 90% points. Its count includes its share of the bonds, so a formally empty shell has one too.", "Energies are from the Fermi level, and states are counted down to −17 eV. A shell may have gaps between its marks, so its centre is a mean and needn't be a level. Weight in a distant band can pull a mark far out, and the centre too.", "Densities of states are of both spins, and are converged to about 5%, except beside narrow peaks and in dips. Those at the Fermi level are averaged over about 0.1 eV, so beside a steep edge they take in its tail.", "The rest of the states lies in shells that aren't named, such as most elements' outer s, or in no orbital, as between the atoms. Most metals' empty p shells aren't projected on, so their neighbours' counts and shares take in part of that weight.", "The d shell of Y is wide enough to take in part of the neighbours' states, so its weight in the filled states and at the Fermi level can be too high."], "values": {"filled_shells": {"Y 4d": {"electrons_per_atom": 2.4, "centre_eV": -2.12, "lower_mark_eV": -5.2, "upper_mark_eV": -0.5}, "Al 3p": {"electrons_per_atom": 2.1, "centre_eV": -3.21, "lower_mark_eV": -7.3, "upper_mark_eV": -0.8}}, "states_at_the_fermi_level_per_eV_per_atom": 0.34, "mean_states_per_eV_per_atom_in_ranges_from_the_fermi_level": {"−1.5 to 0 eV": 0.48, "−0.3 to 0 eV": 0.34, "0 to 0.3 eV": 0.32, "0 to 1.5 eV": 0.3}, "shares_at_the_fermi_level_percent": {"Al 3p": 49, "Y 4d": 40, "the rest": 11}, "states_at_the_fermi_level_per_eV_per_atom_of_its_element": {"Y 4d": 0.54, "Al 3p": 0.22}}, "structure": {"cell": {"a": 6.287, "c": 4.589}, "sites": [["Y", "2c", "1/3", "2/3", 0.25], ["Al", "6h", 0.8553, 0.7106, 0.25]], "relaxed_in": "r²SCAN", "starting_structure": "a calculated one from the Materials Project"}, "ground_state": {"method": "r²SCAN", "program": "our DFT code", "energy_above_hull_meV_per_atom": 0, "magnetic_order": "none"}, "notes_on_the_results": {"notes": ["Within 1.5 eV of the Fermi level the density of states, per eV and atom and averaged over about 0.1 eV, is highest (0.66) at −1.30 eV. Within 1.5 eV of the Fermi level it is lowest (0.11) at +0.55 eV."]}, "run_times": {"this_property": ["Our DFT code, r²SCAN single point with density of states (8 atoms, 392 k-points, 2,016-point k-mesh for the density of states): 20 s on 4 vCPUs (Intel Xeon)."]}}